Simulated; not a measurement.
{"formula": "BaNiSi", "space_group": "P4/nmm", "property": "relaxed structure and formation energy", "method": {"name": "r²SCAN+rVV10", "program": "dft", "known_error": "On layered crystals in our tests, it missed measured formation enthalpies by 0.08 eV per atom and volumes by 1.9% on average. Its competing phases and elements may have used any of our builds. Put on one zero, their energies agreed within 0.13 meV per atom in nine of ten, but about one magnetic run in fifty ended in another state."}, "notes": ["A learned potential took the relaxation's first steps, and DFT finished it. No distortion of lower symmetry was looked for, except any that an order of spins or orbitals brings, so the crystal may be unstable against one.", "The hull is built from a list of measured and predicted phases of these elements, in the same method. Most of those were relaxed by a learned potential and then loosely by DFT, which in a few left the potential's cell as it was.", "In our tests the cohesive energies of 22 transition metals missed by 0.4 eV per atom on average, and a compound carries its elements' errors in proportion.", "The states at the Fermi level are averaged over about 0.1 eV.", "The formation energy is relative to bcc Ba, ferromagnetic fcc Ni and diamond Si."], "structure": {"origin_choice": 2, "cell": {"a": 4.012, "c": 9.881}, "sites": [["Ba", "2c", 0.25, 0.25, 0.2861], ["Ni", "2a", 0.75, 0.25, 0], ["Si", "2c", 0.25, 0.25, 0.8919]], "relaxed_in": "r²SCAN+rVV10", "before_relaxation": {"source": "a calculated one from the Open Quantum Materials Database", "space_group": "P4/nmm", "origin_choice": 2, "cell": {"a": 4.076, "c": 9.754}, "sites": [["Ba", "2c", 0.25, 0.25, 0.2878], ["Ni", "2a", 0.75, 0.25, 0], ["Si", "2c", 0.25, 0.25, 0.8899]]}}, "values": {"formation_energy_eV_per_atom": -0.517, "energy_above_hull_meV_per_atom": 22, "cohesive_energy_eV_per_atom": 4.5, "band_gap_eV": 0.0, "states_at_fermi_level_per_eV_per_atom": 0.52, "unenhanced_sommerfeld_coefficient_mJ_per_K2_per_mol_of_atoms": 1.23, "density_g_per_cm3": 4.68, "volume_Å3_per_atom": 26.51, "magnetic_order": "none", "dimensions_of_bonding": 2, "is_polar": false, "nearest_neighbours_Å": {"Ni–Si": 2.27, "Ba–Si": 3.34}, "neighbours": {"Ba": "4 Si at 3.34 Å, 4 Ni at 3.47 Å and 4 Ba at 4.01 Å [1 more Si at 3.89 Å]", "Ni": "4 Si at 2.27 Å, 4 Ni at 2.84 Å and 4 Ba at 3.47 Å", "Si": "4 Ni at 2.27 Å and 4 Ba at 3.34 Å [1 more Ba at 3.89 Å]"}, "shortest_distances_of_other_pairs_Å": {"Si–Si": 3.55}, "lowest_mixture_of_other_formulas": [{"formula": "BaNi2Si2", "space_group": "Cmcm", "share_of_atoms": 0.417, "formation_energy_eV_per_atom": -0.593, "structure_is_from": "the Materials Project"}, {"formula": "BaNi2Si", "space_group": "Pmmn", "share_of_atoms": 0.333, "formation_energy_eV_per_atom": -0.466, "structure_is_from": "OQMD"}, {"formula": "Ba2Si", "space_group": "Pnma", "share_of_atoms": 0.25, "formation_energy_eV_per_atom": -0.471, "structure_is_from": "the Materials Project"}], "energy_above_that_mixture_meV_per_atom": 4}, "notes_on_the_results": {"notes": ["The strongest bonds, judged by their lengths, form layers, and the shortest contact between those is Ba–Ba at 5.09 Å.", "The crystal lies 22 meV per atom above another structure of this formula, one from our own calculations in space group C2/m. That structure has a formation energy of −0.538 eV per atom and 26.9 Å³ per atom, and is listed with 6 atoms in its primitive cell. On its own mesh of k-points, that structure's gap is zero in r²SCAN+rVV10.", "The relaxed crystal is itself among the listed phases, one from OQMD.", "No lower state came from starting with parallel or opposed spins. The first, coarse run had moments, which died in the relaxation."]}, "run_times": {"relaxation_and_ground_state": ["The learned potential PET-OMat, first guess at the structure, which DFT may not use (6 atoms): 15 s on 4 vCPUs (AMD EPYC).", "r²SCAN+rVV10 single point, 9 runs: from 5 s (6 atoms, 64 k-points, spin-polarised) to 10 s (12 atoms, 98 k-points, spin-polarised, light settings) on 4 vCPUs (AMD EPYC), summing to 67 s.", "r²SCAN+rVV10 single point, 2 runs (12 atoms, spin-polarised, light settings): 6 s (100 k-points) and 16 s (108 k-points) on 16 vCPUs (AMD EPYC).", "r²SCAN+rVV10 relaxation, 3 runs (6 atoms, 5 steps): from 11 s (576 k-points) to 17 s (256 k-points, spin-polarised) on 16 vCPUs (AMD EPYC), summing to 41 s.", "r²SCAN+rVV10 single point with band energies (6 atoms, 294 k-points, bands at 148 k-points): 7 s on 16 vCPUs (AMD EPYC).", "Together these used 24 vCPU-minutes."]}}